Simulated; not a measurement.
{"material": "amorphous Sc₀.₅Ti₀.₅O₁.₂₇N₀.₃₂ on monolayer WS₂", "family": "amorphous insulators on monolayer channels", "design": {"channel": "WS2", "host": "Ti", "guest": "Sc", "share": 0.5, "nitrogen": 0.2}, "what": "one periodic stack of amorphous Sc₀.₅Ti₀.₅O₁.₂₇N₀.₃₂ and monolayer WS₂, with two interfaces", "formula": "Sc23Ti23W12H8N15O62S24", "method": "A stack is periodic, with one perfect trigonal prismatic sheet of 12 formula units between the two faces of a film of the insulator. The film was melted and quenched alone by the learned potential PET-MAD, with every mass set to 25 u, and four hydrogens on each face, which extra anions balance (two H₂O in an oxide). Restraints kept it within 21 Å, the anions apart, and each hydrogen on an anion near its face. That potential, with D3's dispersion, laid the sheet on the film and set the stack's height. Then r²SCAN+rVV10 relaxed its atoms for up to about eight steps at Γ, and r²SCAN at one other k-point lined up the sheet and the film's middle by the potentials at their atoms. The insulator's edges are medians over 6 cells of the glass alone, which PET-MAD quenched and r²SCAN relaxed. They are from PBE0 with 1/ε∞ of exact exchange, in one snapshot of PET-MAD's zero-point and 300 K vibrations. The sheet is cut from the 2H crystal, as r²SCAN+rVV10 relaxes that. Its edges are the free sheet's in HSE06, each moved as spin–orbit coupling moves r²SCAN's. The code is our DFT code, but for the crystal, the spin–orbit shifts and the glass's ε∞, which are VASP's.", "check_against_measurements": {"summary": "This method failed its check, against 20 barriers for holes by photoemission on MoS₂ and WS₂ of one or more layers. A change of insulator was 1.31 eV off (root mean square), where 0.5 was allowed and predicting no change gives 1.28. The values were 1.0 eV off, and the worst, one each of TiO₂ and ZnO, 2.5 eV. Three changes of channel on silica were 0.95 eV off, against 0.57. Six conduction edges by internal photoemission were from 0.4 eV too low to 1.4 eV too high. These figures are from before hydrogen was tethered to the anions in the melt. The channel's gap, which the barrier for electrons subtracts, is unchecked, as are the density, the permittivity and the bonds.", "properties": {}}, "caveats": ["The barriers rest on the dipoles of the film's faces, which the potential and the assumed amount of hydrogen set, and the standard errors leave that out. The potential feels no long-range field, and nothing keeps a film unpolarised. So a stack's barriers are for the film's middle, between faces whose own can differ by 2 eV. An insulator that is grown on a sheet may meet it quite differently, and its screening of the sheet's gap isn't included.", "A stack has a gap if r²SCAN gives it over 0.3 eV at its one k-point. The others are averaged in, and the mean is unsound if they are the majority.", "By our own rule, a cell is partly crystallised if its cations' strongest Bragg peak is over half a perfect crystal's. Glassy ones have 0.15 to 0.4 of it, and some lie between.", "The hybrid's gaps of these glasses can miss those of real films by about 2 eV either way. Silica's is 9.9 eV against a measured 8.9 (Afanas'ev and Stesmans, 2000).", "The quick quench leaves defects in some films, such as molecules of water, or silicon with under four anions."], "this_stack": {"electron_barrier_ev": 0.629, "hole_barrier_ev": 1.286, "r2scan_gap_at_one_k_point_ev": 2.247}, "mean_of_all_stacks": {"electron_barrier_ev": 0.72, "hole_barrier_ev": 1.196, "percent_with_a_gap": 100.0}, "partly_crystallised": false, "strongest_bragg_peak_of_the_cations": 0.306, "closest_pair_across_without_hydrogen": {"atoms": "S–O", "angstrom": 2.89}, "hydrogens_on_no_anion": 0, "oxygens_with_two_or_more_hydrogens": 1, "quench_ps": 14.7, "structure_from_learned_potential": {"lattice_angstrom": [[10.97, 0.0, 0.0], [-5.485, 9.5, 0.0], [0.0, 0.0, 23.114]], "sites_fractional": [["W", 0.1376, 0.6384, 0.071], ["S", 0.8026, 0.3043, 0.0046], ["S", 0.8029, 0.3045, 0.1397], ["W", 0.3024, 0.9716, 0.0712], ["S", 0.9681, 0.636, 0.0046], ["S", 0.9705, 0.6391, 0.1384], ["W", 0.136, 0.1382, 0.0726], ["S", 0.8033, 0.8056, 0.0038], ["S", 0.8028, 0.8052, 0.1388], ["W", 0.3028, 0.4718, 0.0721], ["S", 0.9709, 0.1393, 0.0043], ["S", 0.9688, 0.1385, 0.1396], ["W", 0.4701, 0.8059, 0.0705], ["S", 0.1368, 0.4707, 0.0041], ["S", 0.1366, 0.473, 0.1392], ["W", 0.4693, 0.304, 0.0732], ["S", 0.1355, 0.9727, 0.0039], ["S", 0.1359, 0.9705, 0.1393], ["W", 0.6375, 0.6381, 0.071], ["S", 0.3041, 0.3063, 0.0063], ["S", 0.3024, 0.3055, 0.1404], ["W", 0.8029, 0.972, 0.0714], ["S", 0.47, 0.6374, 0.0033], ["S", 0.4714, 0.6392, 0.1374], ["W", 0.6359, 0.1377, 0.0717], ["S", 0.3025, 0.8053, 0.003], ["S", 0.3036, 0.8052, 0.138], ["W", 0.8015, 0.4697, 0.0721], ["S", 0.4695, 0.1394, 0.0041], ["S", 0.4688, 0.136, 0.1397], ["W", 0.9695, 0.8058, 0.0711], ["S", 0.6343, 0.4683, 0.0052], ["S", 0.6372, 0.4731, 0.1399], ["W", 0.9698, 0.305, 0.0719], ["S", 0.6372, 0.9726, 0.0031], ["S", 0.6358, 0.9711, 0.1385], ["N", 0.7827, 0.1499, 0.6717], ["N", 0.4777, 0.0397, 0.7141], ["Ti", 0.9132, 0.6522, 0.7374], ["Ti", 0.6278, 0.1857, 0.3753], ["N", 0.178, 0.4257, 0.81], ["N", 0.7325, 0.5536, 0.4332], ["O", 0.8604, 0.0824, 0.5694], ["O", 0.3864, 0.7578, 0.4637], ["Ti", 0.6823, 0.7216, 0.3879], ["O", 0.0323, 0.6243, 0.7949], ["N", 0.1523, 0.3141, 0.5703], ["O", 0.0027, 0.2357, 0.3511], ["Ti", 0.7368, 0.2022, 0.7401], ["O", 0.6733, 0.3181, 0.6922], ["N", 0.1593, 0.115, 0.7718], ["Ti", 0.7166, 0.6754, 0.8404], ["Sc", 0.0774, 0.1406, 0.5139], ["O", 0.4837, 0.5185, 0.8496], ["Ti", 0.7749, 0.9062, 0.5203], ["O", 0.3013, 0.7249, 0.7594], ["O", 0.6273, 0.7909, 0.8227], ["Sc", 0.4626, 0.1892, 0.5285], ["Sc", 0.5027, 0.413, 0.4095], ["Sc", 0.1096, 0.5161, 0.7455], ["O", 0.0092, 0.5867, 0.3883], ["N", 0.3561, 0.9507, 0.521], ["Ti", 0.4024, 0.5731, 0.6631], ["Sc", 0.4729, 0.8697, 0.3142], ["O", 0.9124, 0.9688, 0.2958], ["O", 0.2349, 0.1195, 0.5529], ["Ti", 0.8542, 0.7426, 0.6054], ["O", 0.9809, 0.5541, 0.6851], ["Ti", 0.331, 0.5747, 0.4078], ["O", 0.0318, 0.745, 0.6015], ["Sc", 0.1709, 0.7005, 0.4576], ["O", 0.0059, 0.7248, 0.4852], ["O", 0.0889, 0.7923, 0.8836], ["Sc", 0.9605, 0.3711, 0.4057], ["Sc", 0.8004, 0.0497, 0.3493], ["N", 0.7453, 0.5764, 0.7804], ["Ti", 0.1612, 0.2226, 0.3692], ["O", 0.7787, 0.6059, 0.6663], ["O", 0.5237, 0.6157, 0.4344], ["O", 0.2083, 0.0416, 0.6716], ["O", 0.7671, 0.3666, 0.3574], ["Ti", 0.1167, 0.6287, 0.6213], ["O", 0.8775, 0.862, 0.8424], ["O", 0.0086, 0.8369, 0.741], ["Sc", 0.2965, 0.3217, 0.8044], ["Ti", 0.0374, 0.0192, 0.7137], ["N", 0.1648, 0.5024, 0.4472], ["O", 0.8764, 0.4064, 0.4814], ["O", 0.8791, 0.7677, 0.3639], ["O", 0.3006, 0.9158, 0.2937], ["O", 0.7524, 0.54, 0.5601], ["Sc", 0.7706, 0.1925, 0.5067], ["O", 0.1133, 0.0968, 0.4319], ["Sc", 0.2229, 0.9423, 0.5938], ["N", 0.24, 0.1819, 0.8828], ["Sc", 0.5442, 0.5383, 0.5515], ["Sc", 0.4303, 0.652, 0.797], ["Ti", 0.4122, 0.8465, 0.6963], ["O", 0.0795, 0.192, 0.6705], ["Ti", 0.4797, 0.9596, 0.465], ["O", 0.7705, 0.1558, 0.4134], ["O", 0.171, 0.8734, 0.3934], ["O", 0.8467, 0.9772, 0.7381], ["Ti", 0.8069, 0.5592, 0.3557], ["O", 0.2959, 0.682, 0.3511], ["Ti", 0.0931, 0.4186, 0.5274], ["O", 0.1798, 0.6304, 0.5444], ["O", 0.635, 0.834, 0.3466], ["Sc", 0.4025, 0.7858, 0.5607], ["N", 0.9697, 0.4007, 0.5941], ["O", 0.4686, 0.7977, 0.2395], ["O", 0.421, 0.495, 0.7385], ["Sc", 0.9934, 0.8754, 0.4367], ["Sc", 0.8001, 0.4272, 0.624], ["O", 0.5847, 0.1718, 0.4648], ["Sc", 0.0976, 0.9748, 0.8442], ["O", 0.4409, 0.2688, 0.7596], ["O", 0.9319, 0.1311, 0.8532], ["Sc", 0.7232, 0.9253, 0.6585], ["O", 0.8998, 0.8983, 0.6453], ["Ti", 0.3282, 0.0843, 0.7432], ["N", 0.6979, 0.7573, 0.5691], ["O", 0.6721, 0.2463, 0.5735], ["O", 0.9585, 0.9271, 0.5233], ["Sc", 0.1368, 0.7218, 0.3277], ["O", 0.6324, 0.9634, 0.5059], ["O", 0.6898, 0.0681, 0.7953], ["Ti", 0.8436, 0.5531, 0.4894], ["Sc", 0.586, 0.4497, 0.7177], ["O", 0.7643, 0.6071, 0.9], ["O", 0.6537, 0.0847, 0.3143], ["O", 0.469, 0.2195, 0.3694], ["Sc", 0.9312, 0.5918, 0.878], ["O", 0.7938, 0.8762, 0.4395], ["O", 0.2816, 0.9754, 0.8088], ["O", 0.4287, 0.1465, 0.6148], ["O", 0.4725, 0.3675, 0.4991], ["O", 0.9485, 0.6226, 0.284], ["O", 0.2166, 0.534, 0.6696], ["O", 0.464, 0.4341, 0.6341], ["O", 0.9125, 0.3358, 0.7699], ["O", 0.2031, 0.1115, 0.3214], ["O", 0.3575, 0.7216, 0.8693], ["O", 0.4515, 0.9837, 0.3868], ["O", 0.9561, 0.4258, 0.8889], ["Sc", 0.265, 0.2384, 0.6232], ["N", 0.2827, 0.7995, 0.6348], ["Ti", 0.9661, 0.2332, 0.6223], ["O", 0.6404, 0.5544, 0.3365], ["Ti", 0.7918, 0.9758, 0.8122], ["O", 0.5532, 0.9455, 0.6195], ["Ti", 0.3059, 0.0316, 0.3501], ["Sc", 0.2286, 0.7817, 0.8324], ["O", 0.4187, 0.6145, 0.5815], ["N", 0.5235, 0.7536, 0.6944], ["N", 0.3116, 0.3963, 0.3826], ["O", 0.9807, 0.2507, 0.4809], ["Ti", 0.5739, 0.1195, 0.6401], ["Ti", 0.9961, 0.3216, 0.8403], ["H", 0.0136, 0.0235, 0.2888], ["H", 0.8991, 0.8797, 0.3142], ["H", 0.5152, 0.7493, 0.2256], ["H", 0.9243, 0.6302, 0.2446], ["H", 0.4677, 0.5144, 0.8909], ["H", 0.1919, 0.2095, 0.9137], ["H", 0.3885, 0.726, 0.9085], ["H", 0.3222, 0.1833, 0.9042]]}, "structure_after_r2scan": {"lattice_angstrom": [[10.97, 0.0, 0.0], [-5.485, 9.5, 0.0], [0.0, 0.0, 23.114]], "sites_fractional": [["W", 0.129, 0.6272, 0.0733], ["S", 0.7942, 0.2923, 0.006], ["S", 0.7945, 0.2937, 0.1421], ["W", 0.2941, 0.9603, 0.074], ["S", 0.9609, 0.6258, 0.0056], ["S", 0.9613, 0.6275, 0.1403], ["W", 0.128, 0.1274, 0.075], ["S", 0.7948, 0.7954, 0.0055], ["S", 0.7951, 0.7937, 0.1414], ["W", 0.2947, 0.461, 0.0748], ["S", 0.9626, 0.1281, 0.0063], ["S", 0.9606, 0.1273, 0.1424], ["W", 0.4619, 0.7946, 0.0737], ["S", 0.1291, 0.4598, 0.006], ["S", 0.128, 0.4616, 0.1423], ["W", 0.4617, 0.2937, 0.0755], ["S", 0.1285, 0.9627, 0.006], ["S", 0.127, 0.9591, 0.1421], ["W", 0.6293, 0.627, 0.0732], ["S", 0.296, 0.2954, 0.0084], ["S", 0.2945, 0.2943, 0.1433], ["W", 0.7948, 0.961, 0.0739], ["S", 0.4611, 0.6264, 0.0057], ["S", 0.4636, 0.6279, 0.1406], ["W", 0.6282, 0.1269, 0.0742], ["S", 0.2949, 0.7948, 0.0057], ["S", 0.2948, 0.7937, 0.1414], ["W", 0.7936, 0.459, 0.0736], ["S", 0.4612, 0.1279, 0.0066], ["S", 0.461, 0.1256, 0.1426], ["W", 0.9613, 0.7947, 0.0729], ["S", 0.6255, 0.4573, 0.0063], ["S", 0.6295, 0.4617, 0.1423], ["W", 0.9616, 0.2944, 0.0741], ["S", 0.6287, 0.9613, 0.0057], ["S", 0.628, 0.9602, 0.1418], ["N", 0.7864, 0.153, 0.6712], ["N", 0.4782, 0.0416, 0.714], ["Ti", 0.9157, 0.6553, 0.7371], ["Ti", 0.6339, 0.1879, 0.3751], ["N", 0.1779, 0.4276, 0.8086], ["N", 0.7402, 0.5652, 0.433], ["O", 0.8622, 0.0851, 0.5691], ["O", 0.3913, 0.7627, 0.4642], ["Ti", 0.6869, 0.7231, 0.3871], ["O", 0.0351, 0.6272, 0.7932], ["N", 0.1624, 0.3221, 0.5694], ["O", 0.005, 0.2381, 0.3529], ["Ti", 0.7388, 0.2054, 0.7396], ["O", 0.673, 0.3204, 0.6913], ["N", 0.1593, 0.1166, 0.7702], ["Ti", 0.7147, 0.6761, 0.8412], ["Sc", 0.086, 0.1482, 0.5115], ["O", 0.4845, 0.5184, 0.8485], ["Ti", 0.7796, 0.9131, 0.5176], ["O", 0.303, 0.7275, 0.7586], ["O", 0.6271, 0.7924, 0.8222], ["Sc", 0.4661, 0.1935, 0.5285], ["Sc", 0.5086, 0.4151, 0.4088], ["Sc", 0.1114, 0.519, 0.7438], ["O", 0.0161, 0.5919, 0.3872], ["N", 0.3578, 0.9547, 0.5202], ["Ti", 0.4062, 0.5775, 0.6617], ["Sc", 0.4797, 0.8744, 0.3136], ["O", 0.9185, 0.9762, 0.2969], ["O", 0.238, 0.1237, 0.5524], ["Ti", 0.8544, 0.7435, 0.6053], ["O", 0.9825, 0.5563, 0.6835], ["Ti", 0.3358, 0.5795, 0.4079], ["O", 0.0324, 0.7474, 0.6005], ["Sc", 0.177, 0.7062, 0.4557], ["O", 0.0134, 0.7324, 0.4835], ["O", 0.0856, 0.7913, 0.882], ["Sc", 0.965, 0.3763, 0.4054], ["Sc", 0.8057, 0.0471, 0.3547], ["N", 0.7503, 0.5797, 0.7817], ["Ti", 0.1667, 0.2284, 0.3672], ["O", 0.7798, 0.6082, 0.6667], ["O", 0.5283, 0.6187, 0.4344], ["O", 0.2076, 0.0416, 0.6708], ["O", 0.7711, 0.3719, 0.358], ["Ti", 0.1194, 0.6335, 0.6203], ["O", 0.8763, 0.8649, 0.8426], ["O", 0.0083, 0.8403, 0.7426], ["Sc", 0.2952, 0.3228, 0.8028], ["Ti", 0.0367, 0.0213, 0.7124], ["N", 0.1698, 0.5068, 0.4468], ["O", 0.8766, 0.4108, 0.4799], ["O", 0.883, 0.7717, 0.3621], ["O", 0.3083, 0.921, 0.2924], ["O", 0.7551, 0.5454, 0.5595], ["Sc", 0.7753, 0.2001, 0.5081], ["O", 0.1229, 0.1046, 0.43], ["Sc", 0.2226, 0.9454, 0.5923], ["N", 0.2368, 0.1823, 0.8812], ["Sc", 0.547, 0.5429, 0.5498], ["Sc", 0.4306, 0.6538, 0.7969], ["Ti", 0.414, 0.8492, 0.6953], ["O", 0.082, 0.1956, 0.6694], ["Ti", 0.4838, 0.9659, 0.4645], ["O", 0.7743, 0.1611, 0.4149], ["O", 0.1749, 0.8783, 0.3909], ["O", 0.8469, 0.9781, 0.7371], ["Ti", 0.8127, 0.5635, 0.3537], ["O", 0.3004, 0.6894, 0.3536], ["Ti", 0.099, 0.4233, 0.5281], ["O", 0.1839, 0.6344, 0.544], ["O", 0.6351, 0.8313, 0.3452], ["Sc", 0.406, 0.7906, 0.5594], ["N", 0.9684, 0.3992, 0.5923], ["O", 0.4503, 0.7725, 0.2426], ["O", 0.4242, 0.4994, 0.7378], ["Sc", 1.0, 0.8816, 0.4341], ["Sc", 0.8007, 0.4297, 0.6231], ["O", 0.5871, 0.1755, 0.4646], ["Sc", 0.0952, 0.9729, 0.8427], ["O", 0.4397, 0.271, 0.7576], ["O", 0.9351, 0.1343, 0.851], ["Sc", 0.7244, 0.9281, 0.6561], ["O", 0.9026, 0.9015, 0.644], ["Ti", 0.326, 0.0859, 0.7421], ["N", 0.7033, 0.7637, 0.5667], ["O", 0.6716, 0.2493, 0.5733], ["O", 0.9624, 0.9348, 0.5193], ["Sc", 0.1439, 0.7269, 0.326], ["O", 0.6365, 0.9689, 0.5054], ["O", 0.6916, 0.0712, 0.7939], ["Ti", 0.8495, 0.5607, 0.489], ["Sc", 0.5873, 0.4531, 0.7171], ["O", 0.7647, 0.6111, 0.901], ["O", 0.6613, 0.0851, 0.3158], ["O", 0.4736, 0.2221, 0.369], ["Sc", 0.9266, 0.5905, 0.8735], ["O", 0.8026, 0.8928, 0.4338], ["O", 0.279, 0.9755, 0.8074], ["O", 0.4278, 0.1494, 0.615], ["O", 0.4777, 0.3716, 0.498], ["O", 0.9516, 0.6256, 0.2839], ["O", 0.2207, 0.5389, 0.6682], ["O", 0.4686, 0.439, 0.6331], ["O", 0.9137, 0.3413, 0.7685], ["O", 0.2078, 0.1162, 0.3192], ["O", 0.3581, 0.7235, 0.8686], ["O", 0.456, 0.9868, 0.3861], ["O", 0.9532, 0.4267, 0.8876], ["Sc", 0.2689, 0.2432, 0.6229], ["N", 0.2836, 0.8034, 0.6341], ["Ti", 0.9649, 0.2339, 0.6227], ["O", 0.644, 0.5546, 0.3362], ["Ti", 0.7925, 0.9769, 0.8115], ["O", 0.5546, 0.9511, 0.6193], ["Ti", 0.3108, 0.0371, 0.3482], ["Sc", 0.2287, 0.7839, 0.8319], ["O", 0.4239, 0.6203, 0.5802], ["N", 0.5273, 0.7581, 0.6928], ["N", 0.3194, 0.4022, 0.3805], ["O", 0.9852, 0.257, 0.4816], ["Ti", 0.5722, 0.1236, 0.6408], ["Ti", 0.9951, 0.3233, 0.8389], ["H", 0.0197, 0.0305, 0.2894], ["H", 0.9046, 0.8852, 0.3137], ["H", 0.4779, 0.7019, 0.2412], ["H", 0.9257, 0.6334, 0.2448], ["H", 0.4676, 0.5091, 0.8898], ["H", 0.1862, 0.2086, 0.9113], ["H", 0.3974, 0.7352, 0.9068], ["H", 0.3206, 0.1879, 0.9028]]}, "definitions": "The barrier for holes is the channel's valence edge less the insulator's, and that for electrons is the insulator's conduction edge less the channel's. By our own rule, the glass's valence edge passes over one filled level for every 20 anions, which in oxides usually puts it 0.2 to 0.7 eV under the highest, and with nitrogen can put it further. Its conduction edge passes over up to as many empty levels that are spread over fewer than ten atoms.", "run_times": ["r²SCAN and HSE06 on the channel in our DFT code, 2 runs (3 to 12 atoms): 22 to 28 s each on 16 vCPUs (AMD EPYC, Intel Xeon).", "melt, quench and vibrations of the glass with PET-MAD, 6 runs (109 atoms): 969 to 2,517 s each on 4 vCPUs (AMD EPYC, Intel Xeon).", "r²SCAN relaxation of the glass in our DFT code, 6 runs (109 atoms): 212 to 484 s each on 16 vCPUs (AMD EPYC).", "levels of the glass in our DFT code, once with HSE06 and twice with dielectric-dependent PBE0, 6 runs (109 atoms): 294 to 658 s each on 16 vCPUs (AMD EPYC, Intel Xeon).", "melt and quench of the film with PET-MAD, 16 runs (131 atoms): 797 to 1,098 s each on 4 vCPUs (Intel Xeon).", "relaxation of the sheet on the film with PET-MAD and D3, 16 runs (167 atoms): 340 to 648 s each on 4 vCPUs (AMD EPYC, Intel Xeon).", "r²SCAN+rVV10 relaxation of the stack in our DFT code, 16 runs (167 atoms): 54 to 185 s each on 16 vCPUs (AMD EPYC, Intel Xeon)."]}